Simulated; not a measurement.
{"material": "amorphous SiO₂/largely crystalline HfO₂ with an oxide layer of 50% Dy and 50% W", "family": "dipole layers between amorphous silica and largely crystalline hafnia", "design": {"dopant": "Dy", "codopant": "W", "share": 50}, "added_cations_1e14_per_cm2": {"Dy": 3.63, "W": 3.63}, "method": "Learned potentials made this structure. NEP89 quenched the two films, and PET-MAD relaxed them, and then, with every mass set to 25 u, melted the middle of the stack at 5000 K, held it at 3200 K for 4.5 ps, cooled it to 1400 K in 9 ps and then to 100 K, and relaxed it. r²SCAN in our DFT code at 500 eV (PAW, Γ point, dipole correction) then relaxed it for up to 12 steps, towards 0.12 eV/Å. Atoms tagged 0 stayed where the potentials put them, and those tagged 2 moved as one body. The undoped stacks' and crystalline oxides' values were calculated beforehand in our DFT code, with the same PAW files. A threshold shift is the vacuum step of a blank, which is the same stack with a layer of HfO₂, less this stack's. The learned potential is poor for open 4f shells, so it melted Y in place of Dy, and only the DFT relaxation tells the two apart. There Dy is trivalent, with its 4f electrons held in the core, so their levels are left out of the gap.", "check_against_measurements": "This method missed its check: for six elements, differences between mean shifts were 0.32 V off, where 0.25 was allowed and predicting no change gives 0.44. That supports a large change's direction, and not its size. The other quantities are unchecked. Measured with Dy alone, in other stacks: about −0.25 V from a 1 nm cap, of which an unknown share reached the interface (Van Elshocht et al., Journal of Vacuum Science and Technology B 27, 209, 2009). No measured shift was compared for W.", "limits": "There is no silicon channel, gate metal or fixed charge, and the layer was put at the interface by hand. The potentials have no explicit long-range electrostatics. PET-MAD's energies favour large dipoles more than r²SCAN's do, so it probably exaggerates differences between layers. The slab's free faces can set its gap. The melt's height is fixed by an assumed volume for each oxide, which the added thickness mostly repeats.", "note": "This is one small glass. Its step scatters from glass to glass by 0.6 to 1.2 V, depending on the layer, so only the mean of many is a prediction. A state's shares are as our DFT code divides it among the atoms, and another division would give other shares.", "caution": "Some of these results are doubtful; see the notes after them.", "zero_of_the_shifts": "The blank only adds HfO₂ to HfO₂, which should shift nothing, yet its vacuum step lies 0.26 ± 0.05 V from that of the stack with no layer, for an unknown cause. So the zero of these shifts is unsure by about that much, and those from the blank were mostly more negative than the measured ones.", "threshold_shift_of_all_cells_V": {"mean": -0.297, "standard_error": 0.073, "cells": 128, "mean_from_the_stack_with_no_layer": -0.032}, "r2SCAN": {"vacuum_step_hafnia_less_silica_eV": -0.744, "slab_gap_eV": 3.184, "highest_filled_state_shares": {"Si": 0.0, "O": 0.95, "Hf": 0.05, "W": 0.0, "Dy": 0.0}, "lowest_empty_state_shares": {"Si": 0.01, "O": 0.4, "Hf": 0.03, "W": 0.56, "Dy": 0.01}, "threshold_shift_V": -0.765, "largest_force_left_eV_per_angstrom": 0.12, "dopants": {"Dy": {"effective_coordination_number": 4.9, "oxygen_bond_angstrom": 2.232, "share_of_its_oxygens_on_Si": 0.44, "share_of_its_oxygens_on_Hf": 0.39}, "W": {"effective_coordination_number": 4.92, "oxygen_bond_angstrom": 1.861, "share_of_its_oxygens_on_Si": 0.15, "share_of_its_oxygens_on_Hf": 0.6}}, "Si_O_Si_bridges": 42, "oxygens_on_one_Si": 12, "O_O_bonds": 0}, "structure_from_the_learned_potentials": {"cell_angstrom": [10.5, 10.5, 30.0], "elements": "Si O O O O O O Si O Si O O Si O Si Si O O O O O O O Si O Si Si Si O Si O O Si O Si O O O Si Si O O O O O O Si Si O O O O O O Si Si O O O O O Si Si O O O O Si O Si O Si O Hf Hf O Hf Hf Hf O O Hf Hf O O Hf Hf O Hf O O O O O O O Hf O Hf Hf O O O Hf O O O O O O Hf O O Hf O O O Hf O O O Hf O O O Hf O Hf O O O O O O O Hf Hf O Hf Hf O O O O O O O O O O W Dy O O O O O O O Dy Dy W O W Dy O O O O W", "tags": "00010101010100010110011010101001110000010110100111100011001011001011111012222121222122121121212221111221221122111111122222211221112121211221211111111111111111111111111111", "positions_angstrom": [[4.192, 7.309, 6.39], [10.113, 2.678, 7.066], [5.676, 0.878, 5.268], [4.752, 5.011, 12.177], [7.445, 2.252, 6.773], [2.753, 6.462, 16.436], [2.158, 2.069, 6.544], [1.562, 6.024, 17.433], [2.629, 6.923, 6.162], [1.339, 3.945, 11.974], [1.363, 6.406, 8.49], [1.294, 5.162, 10.883], [7.486, 5.762, 8.724], [6.693, 7.176, 8.611], [5.198, 10.013, 6.087], [8.503, 0.275, 9.94], [8.448, 8.192, 6.523], [7.84, 5.582, 10.291], [7.753, 8.086, 11.275], [10.499, 6.681, 6.123], [5.989, 3.708, 5.4], [3.79, 3.427, 10.111], [1.921, 7.691, 10.931], [3.377, 1.341, 7.34], [1.689, 10.204, 12.002], [1.363, 6.176, 6.862], [0.09, 10.399, 12.434], [5.959, 2.256, 6.15], [2.565, 8.074, 13.558], [1.162, 3.162, 7.226], [6.44, 9.789, 7.108], [9.025, 6.144, 12.527], [1.05, 6.558, 10.095], [9.669, 0.215, 11.087], [8.837, 1.728, 7.37], [5.156, 6.067, 6.03], [8.263, 9.516, 8.926], [6.666, 4.734, 7.77], [5.213, 7.354, 9.228], [9.053, 4.646, 13.299], [4.788, 8.552, 5.484], [6.776, 0.882, 18.627], [4.883, 5.862, 9.82], [4.737, 2.256, 7.25], [7.104, 0.159, 10.876], [1.644, 3.34, 8.781], [6.424, 5.077, 6.176], [6.478, 9.097, 11.282], [0.071, 8.695, 12.777], [2.48, 4.184, 13.102], [10.427, 3.94, 12.756], [8.926, 6.031, 8.041], [8.643, 1.626, 8.978], [3.774, 10.405, 6.756], [4.1, 4.048, 13.297], [8.656, 6.756, 11.078], [4.245, 7.67, 7.987], [7.83, 5.786, 5.675], [5.323, 8.595, 10.254], [1.404, 4.589, 6.539], [9.062, 5.393, 14.759], [1.73, 8.573, 12.29], [8.938, 6.659, 6.53], [8.978, 0.225, 6.758], [10.236, 0.731, 13.745], [2.813, 1.052, 8.837], [10.024, 7.086, 10.292], [2.532, 2.473, 9.791], [1.64, 2.516, 11.18], [4.977, 4.43, 10.641], [6.251, 3.472, 10.627], [8.029, 9.513, 7.316], [6.715, 9.406, 16.469], [9.43, 1.431, 24.306], [4.182, 9.264, 23.205], [0.684, 7.825, 24.729], [5.931, 1.429, 24.306], [8.968, 4.642, 16.709], [9.43, 6.68, 24.304], [4.246, 9.534, 21.15], [2.432, 8.148, 22.912], [7.68, 9.267, 23.208], [2.432, 6.677, 24.302], [4.033, 4.502, 21.068], [0.678, 5.385, 24.671], [0.681, 4.014, 23.203], [7.746, 2.634, 19.214], [7.676, 5.387, 24.678], [0.776, 2.96, 19.139], [9.398, 9.33, 18.792], [7.682, 2.579, 24.732], [6.256, 0.642, 14.275], [5.932, 2.9, 22.916], [7.931, 8.671, 14.226], [7.682, 7.829, 24.732], [4.18, 7.826, 24.73], [7.68, 4.017, 23.206], [2.052, 1.865, 20.115], [3.279, 8.186, 15.482], [6.072, 0.001, 20.487], [7.693, 9.38, 21.06], [2.431, 2.897, 22.911], [4.179, 2.576, 24.73], [7.881, 7.886, 18.022], [7.676, 0.138, 24.68], [9.419, 0.178, 22.721], [7.55, 1.43, 20.871], [3.109, 7.308, 19.871], [0.684, 2.576, 24.73], [2.427, 0.173, 22.72], [2.182, 5.643, 20.662], [8.411, 6.833, 19.584], [4.888, 1.962, 16.785], [2.536, 0.016, 20.43], [10.229, 0.178, 16.52], [1.932, 1.726, 14.834], [7.844, 3.649, 13.117], [0.682, 9.264, 23.204], [9.43, 8.152, 22.917], [5.926, 0.177, 22.72], [0.678, 0.135, 24.673], [4.181, 4.015, 23.203], [2.428, 5.423, 22.719], [9.717, 1.695, 19.473], [4.28, 0.443, 19.234], [5.931, 6.677, 24.305], [5.925, 5.426, 22.718], [5.874, 5.047, 20.618], [1.575, 10.004, 18.546], [5.715, 6.968, 20.368], [4.182, 0.134, 24.676], [4.58, 2.52, 12.856], [5.932, 8.15, 22.917], [6.114, 8.878, 18.889], [9.419, 5.427, 22.719], [5.201, 0.092, 17.507], [9.315, 0.027, 20.586], [9.431, 2.902, 22.917], [2.431, 1.428, 24.303], [9.483, 5.534, 20.553], [4.181, 5.384, 24.675], [0.931, 2.398, 17.195], [7.76, 4.271, 21.03], [6.01, 3.729, 19.125], [4.534, 4.062, 14.86], [4.914, 6.059, 18.04], [9.456, 4.229, 18.838], [4.178, 10.069, 15.568], [7.611, 3.221, 17.15], [1.005, 7.422, 18.15], [0.397, 9.089, 17.558], [9.772, 7.551, 14.632], [0.662, 9.797, 21.056], [1.235, 8.719, 15.89], [0.316, 5.46, 16.623], [4.003, 8.659, 17.59], [5.199, 7.84, 14.846], [7.607, 6.074, 17.088], [9.344, 8.108, 16.66], [4.127, 1.59, 14.807], [5.594, 4.048, 16.932], [0.321, 1.639, 15.597], [0.564, 6.694, 20.842], [6.318, 9.307, 14.633], [6.644, 2.165, 12.261], [5.798, 9.238, 12.696], [9.659, 2.956, 15.373], [1.913, 4.944, 18.662], [0.692, 4.129, 20.956], [4.634, 7.536, 18.946]]}, "structure_after_r2SCAN": {"cell_angstrom": [10.5, 10.5, 30.0], "elements": "Si O O O O O O Si O Si O O Si O Si Si O O O O O O O Si O Si Si Si O Si O O Si O Si O O O Si Si O O O O O O Si Si O O O O O O Si Si O O O O O Si Si O O O O Si O Si O Si O Hf Hf O Hf Hf Hf O O Hf Hf O O Hf Hf O Hf O O O O O O O Hf O Hf Hf O O O Hf O O O O O O Hf O O Hf O O O Hf O O O Hf O O O Hf O Hf O O O O O O O Hf Hf O Hf Hf O O O O O O O O O O W Dy O O O O O O O Dy Dy W O W Dy O O O O W", "tags": "00010101010100010110011010101001110000010110100111100011001011001011111012222121222122121121212221111221221122111111122222211221112121211221211111111111111111111111111111", "positions_angstrom": [[4.192, 7.309, 6.39], [10.113, 2.678, 7.066], [5.676, 0.878, 5.268], [4.722, 4.928, 12.176], [7.445, 2.252, 6.773], [2.659, 6.186, 16.322], [2.158, 2.069, 6.544], [1.417, 5.739, 17.256], [2.629, 6.923, 6.162], [1.268, 3.889, 11.924], [1.363, 6.406, 8.49], [1.204, 5.127, 10.861], [7.486, 5.762, 8.724], [6.693, 7.176, 8.611], [5.198, 10.013, 6.087], [8.509, 0.269, 9.92], [8.448, 8.192, 6.523], [7.824, 5.554, 10.282], [7.729, 8.058, 11.255], [10.499, 6.681, 6.123], [5.989, 3.708, 5.4], [3.749, 3.44, 10.099], [1.921, 7.647, 10.861], [3.377, 1.341, 7.34], [1.68, 10.127, 12.001], [1.363, 6.176, 6.862], [0.062, 10.291, 12.36], [5.959, 2.256, 6.15], [2.517, 7.925, 13.477], [1.162, 3.162, 7.226], [6.44, 9.789, 7.108], [9.022, 6.078, 12.469], [1.016, 6.528, 10.073], [9.712, 0.158, 10.996], [8.837, 1.728, 7.37], [5.156, 6.067, 6.03], [8.263, 9.516, 8.926], [6.666, 4.734, 7.77], [5.213, 7.354, 9.228], [8.973, 4.547, 13.201], [4.788, 8.552, 5.484], [6.593, 0.651, 18.46], [4.884, 5.875, 9.846], [4.737, 2.256, 7.25], [7.121, 0.137, 10.873], [1.644, 3.34, 8.781], [6.424, 5.077, 6.176], [6.468, 9.082, 11.242], [0.033, 8.594, 12.658], [2.407, 4.131, 13.043], [10.352, 3.842, 12.693], [8.926, 6.031, 8.041], [8.643, 1.626, 8.978], [3.774, 10.405, 6.756], [4.016, 3.938, 13.238], [8.642, 6.738, 11.045], [4.245, 7.67, 7.987], [7.83, 5.786, 5.675], [5.326, 8.644, 10.18], [1.404, 4.589, 6.539], [8.925, 5.266, 14.656], [1.708, 8.487, 12.236], [8.938, 6.659, 6.53], [8.978, 0.225, 6.758], [10.1, 0.59, 13.645], [2.813, 1.052, 8.837], [9.998, 7.087, 10.254], [2.518, 2.456, 9.782], [1.597, 2.463, 11.144], [4.956, 4.414, 10.624], [6.21, 3.431, 10.577], [8.029, 9.513, 7.316], [6.579, 9.178, 16.394], [9.188, 1.164, 24.084], [3.94, 8.997, 22.983], [0.441, 7.558, 24.508], [5.689, 1.162, 24.085], [8.78, 4.431, 16.565], [9.188, 6.413, 24.083], [4.017, 9.216, 20.894], [2.19, 7.88, 22.691], [7.438, 9.0, 22.986], [2.189, 6.41, 24.08], [3.816, 4.305, 20.837], [0.436, 5.117, 24.45], [0.439, 3.746, 22.982], [7.53, 2.416, 19.065], [7.434, 5.12, 24.457], [0.57, 2.716, 19.006], [9.181, 9.047, 18.606], [7.44, 2.312, 24.51], [6.138, 0.508, 14.268], [5.689, 2.632, 22.695], [7.816, 8.551, 14.134], [7.44, 7.561, 24.511], [3.938, 7.558, 24.509], [7.437, 3.75, 22.985], [1.829, 1.599, 19.956], [3.19, 7.957, 15.42], [5.861, -0.216, 20.312], [7.473, 9.142, 20.856], [2.189, 2.63, 22.69], [3.937, 2.309, 24.509], [7.623, 7.659, 17.827], [7.434, -0.13, 24.459], [9.177, -0.09, 22.5], [7.34, 1.196, 20.706], [2.77, 7.164, 19.73], [0.441, 2.308, 24.508], [2.184, -0.094, 22.498], [1.932, 5.44, 20.469], [8.008, 6.543, 19.42], [4.699, 1.787, 16.66], [2.297, -0.255, 20.23], [10.092, -0.087, 16.336], [1.783, 1.557, 14.714], [7.763, 3.565, 12.978], [0.439, 8.996, 22.982], [9.188, 7.884, 22.695], [5.684, -0.091, 22.499], [0.436, -0.133, 24.452], [3.939, 3.747, 22.982], [2.186, 5.156, 22.498], [9.504, 1.466, 19.296], [4.069, 0.244, 19.073], [5.689, 6.41, 24.084], [5.683, 5.159, 22.497], [5.622, 4.889, 20.349], [1.365, 9.72, 18.362], [5.378, 6.868, 20.444], [3.939, -0.133, 24.454], [4.472, 2.412, 12.758], [5.69, 7.883, 22.696], [5.908, 8.66, 18.788], [9.176, 5.16, 22.498], [5.013, -0.088, 17.37], [9.092, -0.226, 20.374], [9.188, 2.634, 22.695], [2.189, 1.16, 24.082], [9.205, 5.305, 20.352], [3.938, 5.116, 24.453], [0.792, 2.138, 17.077], [7.493, 4.029, 20.809], [5.768, 3.428, 18.975], [4.426, 3.899, 14.794], [4.766, 5.808, 18.238], [9.255, 4.023, 18.658], [4.044, 9.877, 15.45], [7.414, 3.018, 16.996], [0.817, 7.141, 17.946], [0.193, 8.798, 17.368], [9.659, 7.402, 14.469], [0.425, 9.532, 20.848], [1.069, 8.42, 15.713], [0.188, 5.135, 16.458], [3.852, 8.397, 17.465], [5.095, 7.668, 14.714], [7.346, 5.825, 16.904], [9.155, 7.807, 16.506], [3.978, 1.421, 14.693], [5.423, 3.904, 16.848], [0.175, 1.439, 15.481], [0.28, 6.452, 20.601], [6.195, 9.163, 14.55], [6.543, 2.077, 12.188], [5.704, 9.191, 12.612], [9.494, 2.747, 15.272], [1.748, 4.684, 18.506], [0.455, 3.895, 20.77], [4.399, 7.393, 18.992]]}, "notes_on_the_results": {"known_limit": "Where our DFT code holds a lanthanide's 4f shell in the core, it uses pslibrary's PAW files with an added f projector. That projector was set by agreement with VASP, so a repeat in VASP isn't wholly independent. "}, "run_times": ["melt and quench of 2 cells with the learned potential PET-MAD, 64 runs (170 atoms): 2,054 to 5,430 s each on 4 vCPUs (AMD EPYC, Intel Xeon).", "r²SCAN relaxation in our DFT code, 128 runs (170 atoms): 115 to 960 s each on 16 vCPUs (AMD EPYC, Intel Xeon).", "HSE06 single point in our DFT code, 4 runs (170 atoms): 704 to 1,156 s each on 16 vCPUs (AMD EPYC, Intel Xeon)."]}